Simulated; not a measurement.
{"formula": "K2NaAlF6", "space_group": "Fm-3m", "property": "Seebeck coefficient against doping and temperature", "of": {"carriers": "holes"}, "method": {"name": "Boltzmann equation at a constant relaxation time, on HSE06's bands with spin–orbit coupling, as our own script fitted them to its levels and r²SCAN's", "program": "The DFT code and BoltzTraP2 26.3.1", "known_error": "In our only tests with gaps over 1 eV in r²SCAN, on three oxides and TiCoSb, whose gaps reach 2.2 eV, it fell short of all 14 measured coefficients, typically by a third."}, "notes": ["BoltzTraP2 interpolated the bands from 37 k-points that symmetry leaves distinct, and misses further points near the edges by about 1 meV.", "Each mass is that of one parabolic band with as many holes and the same conductivity or Seebeck coefficient.", "While one sign of carrier conducts, the coefficient depends on how the relaxation time changes with energy, and not on its length. The second set of values has scattering in proportion to the density of states, which in doped crystals missed measurements by more, nearly always falling short, and sometimes had the wrong sign.", "Doping only moves the Fermi level in the static crystal's bands, which is crude at 10²¹ per cm³. Phonon drag and polarons are left out, and whether the crystal can be so doped or so heated isn't calculated.", "The remaining notes are on the crystal's structure and ground state.", "The gap of a halide in r²SCAN is typically 25 to 35% too narrow, by our tests."], "caution": "Some of these results are doubtful; see the notes after them.", "values": {"net_doping_per_cm3": [1e+18, 1e+19, 1e+20, 1e+21], "seebeck_coefficient_microvolt_per_K": {"300 K": [826, 628, 430, 233], "600 K": [875, 676, 478, 279], "900 K": [900, 702, 503, 304]}, "seebeck_coefficient_with_scattering_by_density_of_states_microvolt_per_K": {"300 K": [786, 587, 391, 204], "600 K": [855, 657, 458, 261], "900 K": [890, 692, 494, 295]}, "conductivity_over_relaxation_time_1e18_per_ohm_m_s": {"300 K": [0.0052, 0.052, 0.52, 5.1], "600 K": [0.0041, 0.041, 0.41, 4.0], "900 K": [0.0032, 0.032, 0.32, 3.1]}, "fermi_level_below_the_valence_band_top_eV": {"300 K": [-0.18, -0.12, -0.06, 0.0], "600 K": [-0.42, -0.31, -0.19, -0.06], "900 K": [-0.68, -0.5, -0.32, -0.14]}, "conductivity_mass_in_electron_masses": {"300 K": [5.4, 5.4, 5.5, 5.5], "600 K": [6.9, 6.9, 6.9, 7.1], "900 K": [8.8, 8.8, 8.9, 9.1]}, "seebeck_mass_in_electron_masses": {"300 K": [13, 13, 13, 13], "600 K": [9.6, 9.6, 9.5, 9.2], "900 K": [7.8, 7.8, 7.8, 7.6]}, "highest_power_factor_over_relaxation_time_1e10_W_per_m_K2_s": {"300 K": 28, "600 K": 31, "900 K": 29}, "doping_at_that_power_factor_per_cm3": {"300 K": 1e+21, "600 K": 1e+21, "900 K": 1e+21}, "seebeck_coefficient_at_that_power_factor_microvolt_per_K": {"300 K": 233, "600 K": 279, "900 K": 304}, "gap_of_these_bands_eV": 9.49}, "structure": {"cell": {"a": 8.084}, "sites": [["K", "8c", 0.25, 0.25, 0.25], ["Na", "4a", 0, 0, 0], ["Al", "4b", 0.5, 0.5, 0.5], ["F", "24e", 0.2758, 0, 0]], "relaxed_in": "r²SCAN", "starting_structure": "a measured one from the Crystallography Open Database"}, "ground_state": {"method": "r²SCAN", "program": "dft", "energy_above_hull_meV_per_atom": 0, "magnetic_order": "none"}, "notes_on_the_results": {"notes": ["The holes are so heavy that they may hop rather than move in bands, which the calculation assumes.", "The bands are r²SCAN's, corrected by a fit to HSE06's own levels at 38 k-points. Near the edges the fit misses a point that is left out of it by about 1 meV, on average.", "The bands have a gap of 9.49 eV, against a gap of 8.18 eV in r²SCAN with spin–orbit coupling.", "Within 0.3 eV of their top, the valence bands have maxima at Γ (one valley, shared by 2 bands) and at Γ (one valley, 0.04 eV lower).", "The highest power factor is sought among the dopings of 10¹⁷ to 10²¹ per cm³ that give the coefficient the carriers' own sign, and leave the Fermi level within 0.5 eV of the gap. At 300, 600 and 900 K it is still rising at one of those limits."]}, "run_times": {"this_property": ["r²SCAN+SOC single point with band energies, 3 runs (10 atoms, 4×4×4 k-mesh): from 7 s (bands at 8 k-points) to 14 s (bands at 7 k-points) on 4 vCPUs (AMD EPYC), summing to 32 s.", "r²SCAN+SOC single point with band energies (10 atoms, 4×4×4 k-mesh, bands at 38 k-points): 6 s on 16 vCPUs (AMD EPYC).", "Gaussian-process model of a hybrid's correction to the bands, 3 runs: 1 s each on 4 vCPUs, summing to 3 s.", "HSE06+SOC single point with band energies, 2 runs (10 atoms, 4×4×4 k-mesh, light settings): 34 s (bands at 12 k-points) and 55 s (bands at 18 k-points) on 16 vCPUs (AMD EPYC).", "BoltzTraP2, band interpolation and Boltzmann transport (10 atoms, 10 bands, 37 irreducible k-points): 8 s on 4 vCPUs (Intel Xeon).", "BoltzTraP2, band interpolation and search for valleys (10 atoms, 10 bands, 37 irreducible k-points): 3 s on 4 vCPUs (Intel Xeon).", "Together these used 28 vCPU-minutes."]}}